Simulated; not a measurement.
{"formula": "NbCo3", "space_group": "P6_3/mmc", "property": "electric field gradients and quadrupole couplings", "method": {"name": "r²SCAN", "program": "dft", "known_error": "In our tests on 74 crystals, none a known magnet or with a U, 83 quadrupole couplings lay typically 10% from the measured ones, but small ones can be far off, and in four salts with nearly degenerate d orbitals Fe's Mössbauer splittings were mostly 1.6 to 3 times too large."}, "notes": ["The gradients are for atoms at rest. Vzz is the tensor's principal value of largest size. A coupling is the size of eQVzz/h, for the isotope's tabulated quadrupole moment Q (Stone, IAEA, INDC(NDS)-0833, 2021).", "The remaining notes are on the crystal's structure and ground state.", "r²SCAN puts the magnetic metals Cr, Fe and Co too low in energy beside many of their compounds, so one that has been made can seem unstable, most of all where that element is among its competing phases.", "r²SCAN can give a metal moments that are too large, or that the real one lacks, and can choose the wrong order."], "caution": "Some of these results are doubtful; see the notes after them.", "values": {"sites": {"Nb": {"Vzz_1e21_V_per_m2": -3.45, "asymmetry": 0.24, "Vzz_axis": "along c", "isotope": "93Nb", "quadrupole_coupling_size_MHz": 26.7, "highest_NQR_line_MHz": 4.43}, "Co": {"Vzz_1e21_V_per_m2": 4.22, "asymmetry": 0.4, "isotope": "59Co", "quadrupole_coupling_size_MHz": 42.9, "highest_NQR_line_MHz": 9.04}}}, "structure": {"cell": {"a": 5.147, "c": 4.207}, "sites": [["Nb", "2c", "1/3", "2/3", 0.25], ["Co", "6h", 0.8405, 0.681, 0.25]], "relaxed_in": "r²SCAN", "starting_structure": "a calculated one from the Materials Project"}, "ground_state": {"method": "r²SCAN", "program": "dft", "energy_above_hull_meV_per_atom": 40, "magnetic_order": "antiferromagnetic"}, "notes_on_the_results": {"notes": ["By Löwdin's projections, Nb's d orbitals hold 4.52 electrons, and dxy + dx²−y² − (dxz + dyz)/2 − dz² is −0.04, with z along the axis of Vzz. These counts move charge from anions to cations, so they compare only between sites with like neighbours, and to about 0.03 electron. A positive imbalance makes Vzz more positive, but uneven p orbitals, which aren't counted, often outweigh it.", "At Co, a coarser mesh of k-points may change the gradient by up to a quarter, or by 0.04 × 10²¹ V/m² where it is small.", "The gradients are those of the magnetic state, whose order, uneven filling of the orbitals or slight distortion can give a site a gradient or an asymmetry that the structure's symmetry forbids. Where it makes a site's atoms differ, the largest is given. Vzz runs from −3.86 to +4.22 at Co. An NQR line leaves out the hyperfine field of that order, which would split it.", "The remaining notes are on the crystal's structure and ground state.", "Another structure of this formula, one from the Materials Project in space group P6_3mc, lies 10 meV per atom below the crystal.", "In its magnetic order, a distortion strains the crystal by up to 0.3% and shifts atoms by up to 0.02 Å, which is averaged out in the structure that is given."]}, "run_times": {"this_property": ["r²SCAN single point with electric field gradients, 2 runs (16 atoms, spin-polarised): 41 s (448 k-points) and 64 s (990 k-points) on 16 vCPUs (AMD EPYC).", "r²SCAN single point (16 atoms, 600 k-points, spin-polarised): 59 s on 16 vCPUs (AMD EPYC).", "Together these used 44 vCPU-minutes."]}}